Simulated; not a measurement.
{"formula": "Pd4ZnAl", "space_group": "Pnma", "property": "relaxed structure and formation energy", "method": {"name": "r²SCAN", "program": "dft", "known_error": "On alloys and other crystals with few anions or none in our tests, it missed measured formation enthalpies by 0.05 eV per atom and volumes by 1.5% on average. Its competing phases and elements may have used any of our builds. Put on one zero, their energies agreed within 0.13 meV per atom in nine of ten, but about one magnetic run in fifty ended in another state."}, "notes": ["A learned potential took the relaxation's first steps, and DFT finished it. No distortion of lower symmetry was looked for, except any that an order of spins or orbitals brings, so the crystal may be unstable against one.", "The hull is built from a list of measured and predicted phases of these elements, in the same method. Most of those were relaxed by a learned potential and then loosely by DFT, which in a few left the potential's cell as it was.", "In our tests the cohesive energies of 22 transition metals missed by 0.4 eV per atom on average, and a compound carries its elements' errors in proportion.", "The states at the Fermi level are averaged over about 0.1 eV.", "A label such as Pd1 counts that element's sites, in the structure's order.", "The formation energy is relative to fcc Pd (ferromagnetic in r²SCAN, unlike the real metal; the moments lower that metal by about 10 meV per Pd atom), hcp Zn and fcc Al.", "Our list of phases has no other structure of this formula, so none was compared."], "structure": {"cell": {"a": 7.084, "b": 2.884, "c": 16.937}, "sites": [["Pd", "4c", 0.0204, 0.25, 0.2116], ["Pd", "4c", 0.0352, 0.25, 0.9281], ["Pd", "4c", 0.1072, 0.25, 0.4376], ["Pd", "4c", 0.1561, 0.25, 0.6627], ["Zn", "4c", 0.2869, 0.25, 0.8121], ["Al", "4c", 0.2505, 0.25, 0.0483]], "relaxed_in": "r²SCAN", "before_relaxation": {"source": "a calculated one from the Alexandria database", "space_group": "Pnma", "cell": {"a": 7.191, "b": 2.874, "c": 17.211}, "sites": [["Pd", "4c", 0.024, 0.25, 0.2106], ["Pd", "4c", 0.0368, 0.25, 0.9286], ["Pd", "4c", 0.1067, 0.25, 0.4382], ["Pd", "4c", 0.1528, 0.25, 0.6632], ["Zn", "4c", 0.285, 0.25, 0.8125], ["Al", "4c", 0.2505, 0.25, 0.0489]]}}, "values": {"formation_energy_eV_per_atom": -0.618, "energy_above_hull_meV_per_atom": 37, "cohesive_energy_eV_per_atom": 4.19, "band_gap_eV": 0.0, "states_at_fermi_level_per_eV_per_atom": 0.35, "unenhanced_sommerfeld_coefficient_mJ_per_K2_per_mol_of_atoms": 0.83, "density_g_per_cm3": 9.95, "volume_Å3_per_atom": 14.42, "magnetic_order": "none", "dimensions_of_bonding": 3, "is_polar": false, "nearest_neighbours_Å": {"Pd–Al": 2.5, "Pd–Zn": 2.62}, "neighbours": {"Pd1": "4 Zn (2 at 2.62 and 2 at 2.64 Å) and 8 Pd at 2.80 to 2.88 Å", "Pd2": "3 Al (2 at 2.52 and 1 at 2.54 Å), 1 Zn at 2.65 Å and 8 Pd at 2.80 to 2.92 Å", "Pd3": "3 Al (1 at 2.54 and 2 at 2.57 Å), 2 Zn at 2.67 Å and 8 Pd at 2.88 to 2.98 Å", "Pd4": "2 Al at 2.50 Å, 2 Zn at 2.65 and 2.70 Å and 8 Pd at 2.83 to 2.90 Å", "Zn": "9 Pd at 2.62 to 2.70 Å and 2 Zn at 2.88 Å", "Al": "8 Pd at 2.50 to 2.57 Å and 2 Al at 2.88 Å"}, "lowest_mixture_of_other_formulas": [{"formula": "Pd2Al", "space_group": "Pnma", "share_of_atoms": 0.5, "formation_energy_eV_per_atom": -0.828, "structure_is_from": "the Materials Project"}, {"formula": "Pd2Zn", "space_group": "Pnma", "share_of_atoms": 0.5, "formation_energy_eV_per_atom": -0.48, "structure_is_from": "the Materials Project"}], "energy_above_that_mixture_meV_per_atom": 37}, "notes_on_the_results": {"notes": ["No lower state came from starting with parallel spins."]}, "run_times": {"relaxation_and_ground_state": ["The learned potential PET-MAD, first guess at the structure, which DFT may not use (24 atoms): 8 s on 4 vCPUs (AMD EPYC).", "r²SCAN single point, 2 runs (24 atoms): 56 s (112 k-points, light settings) and 73 s (30 k-points, spin-polarised) on 4 vCPUs (Intel Xeon).", "r²SCAN single point, 3 runs (24 atoms): from 9 s (112 k-points, spin-polarised, light settings) to 36 s (240 k-points) on 16 vCPUs, summing to 68 s.", "r²SCAN relaxation (24 atoms, 120 k-points, 5 steps): 13 s on 16 vCPUs (AMD EPYC).", "r²SCAN single point with band energies (24 atoms, 132 k-points, bands at 156 k-points): 63 s on 16 vCPUs (Intel Xeon).", "Together these used 48 vCPU-minutes."]}}